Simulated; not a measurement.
{"formula": "VNi3", "space_group": "I4/mmm", "property": "phonon spectrum", "method": {"name": "harmonic phonons by finite displacements in r²SCAN", "program": "The DFT code for the forces and phonopy 4.13 for the interpolation, with our own scripts for the force constants and sums", "known_error": "In our tests on crystals that r²SCAN makes metals without moments, the entropy at 298 K was typically 2% from the measured one and at worst 13% too low (13 crystals), the highest optical frequency at Γ, without any longitudinal shift, typically 4% and at worst 14% (14), and the zone's boundary wasn't tested."}, "notes": ["The force constants are from frozen waves at 4 distinct wavevectors, on a superlattice that is at least 6 Å across.", "The electrons are smeared by 0.15 eV, which weakens any anomaly that comes from the Fermi surface.", "On a superlattice under 10 Å across the displacements may be off by 5% or more, since it has few of the long waves on which they rest.", "The sums over the modes are given whether or not the crystal survives to each temperature, and leave out anharmonicity, thermal expansion and the electrons' part.", "The k-points can move a metal's low modes far: in our tests a denser mesh raised one by half in one metal, and made a large imaginary one real in another.", "An instability that the Fermi surface causes between the calculated wavevectors could be missed, as could a weak one to a uniform strain.", "The Debye temperature is that of a Debye spectrum with the same mean frequency, and can lie far from the usual one, which rests on the sound waves.", "The dispersion's lines are in the reciprocal axes of the conventional cell, and run from Γ up to the wave that doubles the primitive cell. A point with * is interpolated, which is least sure for the lowest branches, and can make a real mode imaginary. On a superlattice under 10 Å across, a low mode with * can be off by half or more, as one was in our test of HfVGe.", "Wavevectors q are in the reciprocal axes of the conventional cell."], "values": {"has_imaginary_modes": false, "highest_frequency_cm-1": 298, "optical_frequencies_at_gamma_cm-1": [214, 214, 217, 227, 236, 236, 268, 278, 278], "frequencies_at_zone_boundary_cm-1": {"q = (1/2, 1/2, 0)": [131, 150, 156, 159, 159, 160, 209, 224, 248, 267, 291, 298], "q = (1/2, 0, 1/2)": [144, 168, 180, 191, 203, 206, 248, 251, 253, 256, 266, 279], "q = (0, 0, 1)": [157, 157, 161, 161, 201, 206, 206, 211, 227, 277, 282, 282]}, "dispersion_cm-1": {"(ζ, 0, 0)": {"ζ = 0": [0, 0, 0, 214, 214, 217, 227, 236, 236, 268, 278, 278], "ζ = 1/4*": [98, 108, 134, 187, 206, 221, 232, 244, 262, 263, 263, 278], "ζ = 1/2*": [152, 161, 176, 184, 223, 224, 228, 246, 247, 261, 267, 279], "ζ = 3/4*": [157, 161, 178, 178, 200, 214, 225, 225, 247, 267, 275, 275], "ζ = 1": [157, 157, 161, 161, 201, 206, 206, 211, 227, 277, 282, 282]}, "(ζ, ζ, 0)": {"ζ = 0": [0, 0, 0, 214, 214, 217, 227, 236, 236, 268, 278, 278], "ζ = 1/8*": [66, 71, 109, 192, 215, 216, 225, 246, 250, 265, 265, 284], "ζ = 1/4*": [110, 133, 173, 184, 191, 213, 216, 227, 256, 264, 267, 293], "ζ = 3/8*": [128, 158, 167, 170, 182, 182, 184, 241, 243, 269, 280, 297], "ζ = 1/2": [131, 150, 156, 159, 159, 160, 209, 224, 248, 267, 291, 298]}, "(0, 0, ζ)": {"ζ = 0": [0, 0, 0, 214, 214, 217, 227, 236, 236, 268, 278, 278], "ζ = 1/4*": [45, 45, 78, 210, 210, 214, 228, 232, 232, 269, 279, 279], "ζ = 1/2*": [88, 88, 146, 200, 200, 209, 222, 222, 230, 272, 281, 281], "ζ = 3/4*": [126, 126, 184, 184, 193, 203, 211, 211, 229, 276, 282, 282], "ζ = 1": [157, 157, 161, 161, 201, 206, 206, 211, 227, 277, 282, 282]}}, "density_of_states": {"bin_width_cm-1": 20, "percent_of_modes": [0, 0, 0, 0, 1, 2, 4, 8, 12, 13, 14, 11, 9, 17, 8]}, "mean_frequency_cm-1": 213, "mean_frequency_by_element_cm-1": {"V": 225, "Ni": 208}, "debye_temperature_of_the_mean_frequency_K": 408, "widest_gap_cm-1": 0, "zero_point_energy_meV_per_atom": 39.5, "vibrational_free_energy_meV_per_atom": {"50 K": 39, "100 K": 38, "200 K": 25, "298 K": 3, "600 K": -108, "1000 K": -314}, "vibrational_entropy_J_per_K_mol_atoms": {"50 K": 0.9, "100 K": 5.9, "200 K": 17.6, "298 K": 26.2, "600 K": 42.9, "1000 K": 55.4}, "isochoric_heat_capacity_J_per_K_mol_atoms": {"50 K": 3.0, "100 K": 12.3, "200 K": 20.5, "298 K": 22.8, "600 K": 24.4, "1000 K": 24.7}, "isochoric_specific_heat_at_298_K_J_per_g_K": 0.401, "mean_on_site_force_constant_N_per_m": {"V": 157, "Ni": 160}, "rms_displacement_along_one_axis_at_298_K_Å": {"V": 0.061, "Ni": 0.063}, "rms_displacement_along_one_axis_at_0_K_Å": {"V": 0.039, "Ni": 0.039}, "rms_displacement_by_axis_at_298_K_Å": {"V": {"c": 0.062, "perpendicular to c": 0.06}, "Ni": {"c": 0.063, "perpendicular to c": 0.062}}}, "structure": {"cell": {"a": 3.49, "c": 7.131}, "sites": [["V", "2a", 0, 0, 0], ["Ni", "2b", 0, 0, 0.5], ["Ni", "4d", 0, 0.5, 0.25]], "relaxed_in": "r²SCAN", "starting_structure": "a measured one from the Crystallography Open Database"}, "ground_state": {"method": "r²SCAN", "program": "dft", "energy_above_hull_meV_per_atom": 0, "magnetic_order": "none"}, "notes_on_the_results": {"notes": ["The zone's boundary is listed only where a wave doubles the cell. The softest mode there has 100% of its kinetic energy on Ni. Ni moves furthest.", "The spectrum has no gap wider than 6 cm⁻¹."]}, "run_times": {"this_property": ["r²SCAN single point (4 atoms, 3,136 k-points): 16 s on 4 vCPUs (AMD EPYC).", "r²SCAN single point, 15 runs: from 26 s (4 atoms, 3,136 k-points) to 77 s (8 atoms, 1,568 k-points) on 16 vCPUs (AMD EPYC), summing to 12 min.", "phonopy, phonon spectrum and thermal properties from given force constants (4 atoms): 2 s on 4 vCPUs (Intel Xeon).", "phonopy, phonon density of states from given force constants (4 atoms): 1 s on 4 vCPUs (Intel Xeon).", "phonopy, phonon dispersion from given force constants (4 atoms): 1 s on 4 vCPUs (Intel Xeon).", "Together these used 3.3 vCPU-hours."]}}